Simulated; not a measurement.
{"formula": "Ga2S3", "space_group": "I4_1md", "property": "dielectric response", "method": {"name": "r²SCAN perturbation theory for the field, and r²SCAN+rVV10 finite displacements for the vibrations, at 0 K", "program": "dft", "known_error": "In our tests against measurements, in r²SCAN, electronic permittivities of main-group and closed-shell compounds were typically 4% too high (65 crystals), and static ones under 20 were 4% off (85, mostly measured at room temperature)."}, "notes": ["The indices and the reflectance, at normal incidence, hold well below the gap and above the vibrations, and the polarisability is by Clausius and Mossotti's relation. A single permittivity is a mean over directions, and the single index and the reflectance follow from the mean electronic permittivity. The principal indices are listed lowest first, and the birefringence is their spread.", "Tensors have x along a and y in the plane of a and b, and a Born tensor is that of the atom at its site's listed position, with a row for each direction of the field. An element's sites are numbered in the structure's order.", "The listed frequencies are harmonic, at Γ and transverse, with each degenerate set given once. Stability away from Γ wasn't calculated.", "The static permittivity is for a cell that keeps its shape, so it leaves out any part from a piezoelectric strain.", "The remaining notes are on the crystal's structure and ground state.", "The gap in r²SCAN+rVV10 is typically 20 to 30% too narrow, by our tests."], "caution": "The crystal's structure or ground state is in some doubt; see the notes after the results.", "values": {"static_permittivity": 7.26, "electronic_permittivity": 4.69, "ionic_permittivity": 2.57, "refractive_index": 2.17, "principal_refractive_indices": [2.135, 2.18, 2.18], "birefringence": 0.045, "reflectance_below_the_gap": 0.136, "electronic_polarisability_Å3_per_formula_unit": 15.7, "static_permittivity_tensor": [[7.62, 0, 0], [0, 7.62, 0], [0, 0, 6.54]], "electronic_permittivity_tensor": [[4.75, 0, 0], [0, 4.75, 0], [0, 0, 4.56]], "born_charges_e": [{"site": "Ga", "mean": 2.42, "tensor": [[1.63, 0, 0], [0, 3.33, 0.29], [0, 0.75, 2.29]]}, {"site": "S1", "mean": -1.52, "tensor": [[-2.72, 0, 0], [0, -0.67, 0], [0, 0, -1.17]]}, {"site": "S2", "mean": -1.66, "tensor": [[-1.8, 0, 0], [0, -1.47, -0.62], [0, -0.57, -1.71]]}], "infrared_active_frequencies_cm-1": [78, 88, 126, 170, 275, 306, 324, 342, 346, 390, 392], "permittivity_that_each_adds": [0.0, 0.44, 0.03, 0.25, 1.02, 0.06, 0.09, 0.07, 0.29, 0.26, 0.06], "other_optical_frequencies_cm-1": [69, 118, 119, 232, 255, 279, 341, 341, 411], "highest_polar_longitudinal_frequency_cm-1": 414}, "measured": ["Measured on Ga2S3 (γ, F-43m): electronic permittivity 5.8 (298 K, infrared reflectivity).", "Measured on Ga2S3 (Cc): highest zone-centre phonon 411 cm⁻¹ (powder, infrared spectroscopy).", "Measured on Ga2S3 (Cc): highest zone-centre phonon 407 cm⁻¹ (powder, Raman scattering).", "Measured on Ga2S3 (β, monoclinic, Cc): size of the birefringence 0.0239 (single crystal).", "Measured on Ga2S3 (γ, F-43m): static permittivity 7.5 (298 K, infrared reflectivity).", "Measured on Ga2S3 (γ, F-43m): zone-centre LO phonon 10.8 THz (298 K, infrared reflectivity)."], "structure": {"cell": {"a": 6.737, "c": 10.522}, "sites": [["Ga", "8b", 0, 0.2333, 0], ["S", "4a", 0, 0, 0.6258], ["S", "8b", 0, 0.2493, 0.2165]], "relaxed_in": "r²SCAN+rVV10", "starting_structure": "a calculated one from the Alexandria database"}, "ground_state": {"method": "r²SCAN+rVV10", "program": "dft", "energy_above_hull_meV_per_atom": 31, "magnetic_order": "none"}, "notes_on_the_results": {"notes": ["Of the 2.57 that the ions add to the mean permittivity, 1.02 comes from the vibration at 275 cm⁻¹ (kinetic energy 70% S and 30% Ga), 0.44 from that at 88 cm⁻¹ (73% S and 27% Ga) and 0.29 from that at 346 cm⁻¹ (84% S and 16% Ga). The polar vibrations' mean frequency, weighted by what each adds and taken over inverse squares, is 172 cm⁻¹.", "The lowest optical vibration's kinetic energy is 73% Ga and 27% S, and the highest one's 82% S and 18% Ga.", "The remaining notes are on the crystal's structure and ground state.", "The crystal lies 31 meV per atom above another structure of this formula, a measured one (COD 8101056) in space group Cc."]}, "run_times": {"this_property": ["r²SCAN+rVV10 finite-difference Γ-point phonons with their ground state (10 atoms, 75 k-points): 42 s on 16 vCPUs (AMD EPYC).", "r²SCAN DFPT permittivity and Born charges with their ground state (10 atoms, 75 k-points, further k-points of its own for the field's response): 14 s on 16 vCPUs (AMD EPYC).", "Together these used 15 vCPU-minutes."]}}